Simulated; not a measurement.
{"formula": "Ba3Bi2TeO9", "space_group": "P-3c1", "property": "relaxed structure and ground state", "method": {"name": "r²SCAN", "program": "VASP 6.6.1", "in_general": "The crystal is relaxed with density functional theory in VASP, a plane-wave PAW code, using r²SCAN, a meta-GGA functional, with spin. DFT starts from a learned potential's guess (PET-MAD or PET-OMat) where that lies near the starting structure, and from the starting structure too where the guess goes far. A few collinear magnetic orders are tried wherever a moment survives, and the relaxation keeps the starting symmetry unless such an order lowers it. All this is at 0 K, for perfectly ordered crystals, without zero-point energy, spin–orbit coupling, a Hubbard U or long-range dispersion forces. VASP gives the energies, forces and stresses, and our own optimiser moves the atoms and the cell, with the stress corrected for the finite cutoff.", "caveats": ["Spin–orbit coupling, which is left out, may narrow this gap. In our tests on 266 insulators with bismuth, pooled over methods from PBE and r²SCAN to hybrids and G₀W₀, it took 0.45 eV off the gap in the median, and up to 1.7."]}, "values": {"volume_Å3_per_atom": 16.49, "density_g_per_cm3": 7.39, "formation_energy_eV_per_atom": -2.11, "cohesive_energy_eV_per_atom": 4.65, "band_gap_eV": 2.62, "least_direct_gap_eV": 2.75, "magnetic_order": "none"}, "structure": {"cell": {"a": 6.211, "c": 14.811}, "sites": [["Ba", "2a", 0, 0, 0.25], ["Ba", "4d", "1/3", "2/3", 0.0813], ["Bi", "4d", "1/3", "2/3", 0.3327], ["Te", "2b", 0, 0, 0], ["O", "6f", 0.4457, 0, 0.25], ["O", "12g", 0.0752, 0.2848, 0.9249]], "relaxed_in": "r²SCAN", "starting_structure": "a measured one from the Crystallography Open Database", "before_relaxation": {"space_group": "P-3c1", "cell": {"a": 6.183, "c": 14.864}, "sites": [["Ba", "2a", 0, 0, 0.25], ["Ba", "4d", "1/3", "2/3", 0.081], ["Bi", "4d", "1/3", "2/3", 0.3314], ["Te", "2b", 0, 0, 0], ["O", "6f", 0.4543, 0, 0.25], ["O", "12g", 0.0866, 0.2882, 0.926]]}}, "measured": ["Measured at an unlisted temperature: a = 6.183 Å and c = 14.864 Å (Park and Woodward, International Journal of Inorganic Materials 2, 153, 2000; COD 1521722). The relaxed volume is 0.6% larger. In the measured cell, the relaxed fractional coordinates put every atom within 0.07 Å of its measured place."], "notes_on_the_results": {"notes": ["Relaxed Ba₃Bi₂TeO₉: space group P-3c1, 30 atoms in the primitive cell, 16.49 Å³ per atom, 7.39 g/cm³", "Neighbours: Ba1 has 12 O (3 at 2.77, 6 at 3.04 and 3 at 3.44 Å) [distorted BaO₁₂ cuboctahedron]. Ba2 has 9 O (3 at 2.70, 3 at 3.09 and 3 at 3.12 Å) [3 more O at 3.53 Å]. Bi has 6 O (3 at 2.20 and 3 at 2.50 Å). Te has 6 O at 1.94 Å [TeO₆ octahedron]. O1 has 2 Bi at 2.20 Å (162° apart) and 4 Ba (1 at 2.77, 2 at 3.09 and 1 at 3.44 Å). O2 has 1 Te at 1.94 Å, 1 Bi at 2.50 Å and 3 Ba (1 at 2.70, 1 at 3.04 and 1 at 3.12 Å). The shortest Ba–Bi distance is 3.68 Å and Ba–Te 3.70 Å.", "Formation energy: −2.110 eV per atom, from bcc Ba (space group Im-3m), rhombohedral Bi (space group R-3m), trigonal Te (space group P3_121) and O₂ molecules.", "Magnetism: no moments survive from a start with parallel spins.", "Band gap (r²SCAN): 2.62 eV, indirect, from a point near k = (0.01, 0.25, 0.12) to Γ. At their nearest, the two edges' k-points lie 0.30 Å⁻¹ apart. The least direct gap is 2.75 eV, at Γ. Spin–orbit coupling, which is left out, may narrow this gap. In our tests on 266 insulators with bismuth, pooled over methods from PBE and r²SCAN to hybrids and G₀W₀, it took 0.45 eV off the gap in the median, and up to 1.7. Here k is in the reciprocal axes of the conventional cell."]}, "run_times": {"this_calculation": ["VASP, r²SCAN single point (30 atoms, 9 k-points, spin-polarised, light settings): 9.0 min on 4 vCPUs (AMD EPYC).", "VASP, r²SCAN single point (30 atoms, 50 k-points): 5.0 min on 16 vCPUs (AMD EPYC).", "The learned potential PET-OMat, finite-difference Hessian to precondition DFT's relaxation (30 atoms): 19 s on 4 vCPUs (AMD EPYC).", "VASP, r²SCAN relaxation (30 atoms, 9 k-points, 2 steps): 4.5 min on 16 vCPUs (AMD EPYC).", "VASP, r²SCAN single point with band energies (30 atoms, 36 k-points, bands at 106 k-points): 32 min on 16 vCPUs (AMD EPYC).", "Together these used 12 vCPU-hours."]}}